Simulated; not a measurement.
{"formula": "SrTb2Fe2O7", "space_group": "P4_2/mnm", "property": "refractive index and optical absorption", "method": {"name": "r²SCAN+U by independent particles, moved to HSE06's gap, without excitons, local fields, phonons or spin–orbit coupling", "program": "our DFT code", "known_error": "We have no test on magnets or with 4f electrons held in the core, and in our tests on 54 other crystals with direct gaps over 1.2 eV, it missed the refractive index measured below the gap by 3% on average."}, "notes": ["In a magnet one shift for all transitions is crude, and those within an ion's own shell, which colour many such crystals, are missing. The 4f electrons of Tb are held in the core, so every transition from or to them is missing, and the real crystal can absorb light below these onsets.", "The onsets share the error of HSE06's gap. In our tests on 44 magnetic insulators of 3d metals, HSE06 missed the measured gap, mostly an edge of absorption, by 0.7 eV on average, and was usually too wide.", "The remaining notes are on the crystal's structure and ground state.", "Tb is calculated as trivalent, with its 4f electrons held in the core, so their moment and levels are left out. Its PAW file is pslibrary's, regenerated with an added f projector that was set by agreement with VASP.", "Tb's filled 4f level can really lie above the anions' bands, and narrow the gap greatly.", "In our tests on oxides, the gap in r²SCAN with a U missed measured ones by 0.5 eV on average, and was about as often too wide as too narrow.", "r²SCAN+U can choose the wrong magnetic order, or give one to a crystal that really has none."], "values": {"refractive_index_at_long_wavelengths": 2.1, "electronic_permittivity": 4.41, "refractive_index_at_589_nm": 2.17, "refractive_index_at_589_nm_by_polarisation": {"across c": 2.17, "along c": 2.16}, "birefringence_at_long_wavelengths": 0.001, "birefringence_at_589_nm": 0.006, "abbe_number": 22, "onset_of_direct_absorption_at_1_per_μm_eV": 3.98, "onset_above_band_gap_eV": 0.16, "onset_of_direct_absorption_at_10_per_μm_eV": 4.18, "direct_absorption_at_589_nm_per_μm": 0, "efficiency_of_an_ideal_solar_cell_0.5_μm_thick_by_direct_absorption_percent": 0.0}, "structure": {"cell": {"a": 5.514, "c": 19.5}, "sites": [["Sr", "4f", 0.2396, 0.2396, 0], ["Tb", "8j", 0.2235, 0.2235, 0.183], ["Fe", "8j", 0.2411, 0.2411, 0.4006], ["O", "4e", 0, 0, 0.091], ["O", "4e", 0, 0, 0.3713], ["O", "4g", 0.2918, 0.7082, 0], ["O", "8h", 0, 0.5, 0.1105], ["O", "8j", 0.3118, 0.3118, 0.2899]], "relaxed_in": "r²SCAN+U (U = 2.5 eV on Fe)", "starting_structure": "a calculated one from the Materials Project"}, "ground_state": {"method": "r²SCAN+U", "program": "our DFT code", "energy_above_hull_meV_per_atom": 0, "magnetic_order_without_4f_moments": "antiferromagnetic"}, "notes_on_the_results": {"notes": ["Every transition is moved up by 1.01 eV, which makes the least direct gap 3.96 eV, as in HSE06. The band gap in HSE06 is 3.82 eV, and without phonons nothing is absorbed between the two.", "The transition across r²SCAN+U's least direct gap, at R, is weak: its Kane energy 2|p|²/m is 0.20 eV, as a mean over polarisations (0.29 across c and 0.01 along c). Several states lie at each end, and the Kane energy is summed over those at one end. The first transition at that point whose mean Kane energy is 1 eV or more lies 1.28 eV higher.", "Some polarisation reaches 1 per μm at 3.97 eV, and at 4.13 eV all of them do, a spread of 0.16 eV. By axis, it is first reached at 3.97 eV across c and 4.13 eV along c.", "Up to 11 eV, the mean ε₂, smoothed by 0.1 eV, has peaks of 2.2 at 4.3 eV, 6.5 at 5.3 eV and 5.1 at 10.4 eV."]}, "run_times": {"this_property": ["Our DFT code, HSE06 single point with band energies (48 atoms, 16 k-points, bands at 4 k-points, spin-polarised): 15 min on 32 vCPUs (AMD EPYC).", "Our DFT code, r²SCAN+U single point with independent-particle optics (48 atoms, 64 k-points, 16-point k-mesh for the optics, 444 bands, k·p interpolation between the k-points, spin-polarised): 3.6 min on 16 vCPUs (AMD EPYC).", "Our DFT code, r²SCAN+U single point with independent-particle optics (48 atoms, 64 k-points, 1 k-point for the optics, 172 empty bands, spin-polarised): 3.0 min on 16 vCPUs (AMD EPYC).", "Together these used 9.7 vCPU-hours."]}}